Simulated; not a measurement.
{"formula": "MgNpS3", "space_group": "P2_1/m", "property": "relaxed structure and formation energy", "method": {"name": "r²SCAN", "program": "dft", "known_error": "On compounds of Pa to Cm in our tests, with or without rVV10, it missed over 50 measured formation enthalpies by 0.07 to 0.08 eV per atom and 147 volumes by 2.2% on average."}, "notes": ["A learned potential took the relaxation's first steps, and DFT finished it. No distortion of lower symmetry was looked for, except any that an order of spins or orbitals brings, so the crystal may be unstable against one.", "The values with spin–orbit coupling rest on a further run, with no atom moved and the spins started along c. All the others leave it out. With Pa to Cm we haven't tested the coupling's effect on the formation energy against measurement, and it can differ much between functionals and between programs.", "The hull is built from a list of measured and predicted phases of these elements, in the same method. Most of those were relaxed by a learned potential and then loosely by DFT, which in a few left the potential's cell as it was.", "In our tests the cohesive energies of Th to Cm missed by up to 1 eV per atom.", "A label such as S1 counts that element's sites, in the structure's order.", "The formation energy is relative to hcp Mg, α-Np and orthorhombic S₈.", "Our list of phases has no other structure of this formula, so none was compared.", "A partly filled 5f shell has several states in r²SCAN, and a calculation can end in one that is up to 0.1 eV per atom above the lowest, with another gap and another ranking of the magnetic orders.", "The moments on neptunium are the spins alone, without the orbital moment, which opposes the spin and is usually as large or larger. The real moments on neptunium, and their order, may be quite different, or they may vanish.", "Neptunium has no stable isotope, so this crystal is radioactive.", "r²SCAN can choose the wrong magnetic order, or give one to a crystal that really has none."], "structure": {"cell": {"a": 7.287, "b": 3.813, "c": 7.585, "beta": 95.39}, "sites": [["Mg", "2e", 0.1334, 0.25, 0.1637], ["Np", "2e", 0.6213, 0.25, 0.2711], ["S", "2e", 0.1033, 0.25, 0.8264], ["S", "2e", 0.3085, 0.25, 0.4703], ["S", "2e", 0.618, 0.25, 0.8812]], "relaxed_in": "r²SCAN", "before_relaxation": {"source": "a calculated one from the Alexandria database", "space_group": "P2_1/m", "cell": {"a": 7.306, "b": 3.783, "c": 7.547, "beta": 95.11}, "sites": [["Mg", "2e", 0.13, 0.25, 0.1651], ["Np", "2e", 0.616, 0.25, 0.2706], ["S", "2e", 0.1061, 0.25, 0.8253], ["S", "2e", 0.3075, 0.25, 0.4725], ["S", "2e", 0.6175, 0.25, 0.8812]]}}, "values": {"formation_energy_eV_per_atom": -1.74, "energy_above_hull_meV_per_atom": 63, "cohesive_energy_eV_per_atom": 4.73, "band_gap_eV": 0.36, "gap_is_direct": false, "least_direct_gap_eV": 0.43, "density_g_per_cm3": 5.66, "volume_Å3_per_atom": 20.98, "magnetic_order": "antiferromagnetic", "kind_of_order_is_decided_in_this_method": true, "net_moment_μB_per_formula_unit": 0.0, "formation_energy_with_spin_orbit_eV_per_atom": -1.734, "band_gap_with_spin_orbit_eV": 0.4, "dimensions_of_bonding": 3, "is_polar": false, "nearest_neighbours_Å": {"Mg–S": 2.55, "Np–S": 2.75}, "neighbours": {"Mg": "6 S (2 at 2.55, 2 at 2.58 and 2 at 2.67 Å) [MgS₆ octahedron, angles 80 to 105°]", "Np": "8 S at 2.75 to 2.95 Å", "S1": "3 Mg (1 at 2.55 and 2 at 2.58 Å) and 2 Np at 2.91 Å", "S2": "1 Mg at 2.55 Å and 3 Np (2 at 2.75 and 1 at 2.85 Å)", "S3": "2 Mg at 2.67 Å and 3 Np (2 at 2.76 and 1 at 2.95 Å)"}, "shortest_distances_of_other_pairs_Å": {"Mg–Mg": 3.56, "Mg–Np": 3.57, "Np–Np": 3.81}, "lowest_mixture_of_other_formulas": [{"formula": "MgS", "space_group": "Fm-3m", "share_of_atoms": 0.4, "formation_energy_eV_per_atom": -1.677, "structure_is_from": "the Materials Project"}, {"formula": "Np3S5", "space_group": "Pnma", "share_of_atoms": 0.4, "formation_energy_eV_per_atom": -2.105, "structure_is_from": "the Materials Project"}, {"formula": "NpS3", "space_group": "P2_1/m", "share_of_atoms": 0.2, "formation_energy_eV_per_atom": -1.451, "structure_is_by_analogy": true}], "energy_above_that_mixture_meV_per_atom": 63}, "notes_on_the_results": {"notes": ["Through its 6 S, Mg shares a face with 1 Np, edges with 4 Mg and 3 Np, and corners with 6 Np. Through its 8 S, Np shares faces with 1 Mg and 2 Np, edges with 3 Mg and 4 Np, and corners with 6 Mg.", "Its gap is called direct or indirect in the zone of the magnetic cell, which is twice as large as the crystal's primitive cell and folds its bands. r²SCAN puts the filled 5f levels of neptunium too high and the empty ones too low, so the real gap may be much wider than r²SCAN's.", "Spin–orbit coupling changes the gap by at most a third, and on average narrows the direct gaps by under a third of the least one, so the bands are taken not to be inverted by it."]}, "run_times": {"relaxation_and_ground_state": ["The learned potential PET-OMat, first guess at the structure, which DFT may not use (10 atoms): 9 s on 4 vCPUs (AMD EPYC).", "r²SCAN single point, 2 runs (10 atoms): 52 s (210 k-points, light settings) and 59 s (48 k-points, spin-polarised) on 4 vCPUs (Intel Xeon).", "r²SCAN single point, 15 runs (spin-polarised): from 35 s (10 atoms, 210 k-points, light settings) to 1.8 min (20 atoms, 112 k-points, light settings) on 16 vCPUs (Intel Xeon), summing to 17 min.", "r²SCAN relaxation, 2 runs (spin-polarised, 9 steps): 2.3 min (10 atoms, 192 k-points) and 3.3 min (20 atoms, 48 k-points) on 16 vCPUs (Intel Xeon).", "r²SCAN single point with band energies, 3 runs (20 atoms, spin-polarised): from 46 s (36 k-points, bands at 14 k-points) to 2.3 min (120 k-points, bands at 215 k-points) on 16 vCPUs (Intel Xeon), summing to 4.6 min.", "r²SCAN+SOC single point with band energies, 2 runs (20 atoms, 36 k-points): 8.3 min (bands at 14 k-points) and 32 min (with a search for the band edges over many further k-points) on 16 vCPUs (Intel Xeon).", "Together these used 18 vCPU-hours."]}}